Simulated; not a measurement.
{"formula": "Zr5Co2Bi2", "space_group": "Cmce", "property": "altermagnetism and spin splitting", "method": {"name": "r²SCAN", "program": "dft", "known_error": "Its classing of a given order agreed with a second analysis for all 137 antiferromagnets in our tests, so it is as sure as the calculated order and structure."}, "notes": ["The values leave out spin–orbit coupling.", "The remaining notes are on the crystal's structure and ground state.", "r²SCAN puts the magnetic metals Cr, Fe and Co too low in energy beside many of their compounds, so one that has been made can seem unstable, most of all where that element is among its competing phases."], "caution": "Some of these results are doubtful; see the notes after them.", "structure": {"cell": {"a": 14.671, "b": 7.246, "c": 7.371}, "sites": [["Zr", "4a", 0, 0, 0], ["Zr", "16g", 0.109, 0.1547, 0.3381], ["Co", "8f", 0, 0.1349, 0.6266], ["Bi", "8d", 0.2099, 0, 0]], "relaxed_in": "r²SCAN", "starting_structure": "a calculated one from the Alexandria database"}, "values": {"is_altermagnet": false, "largest_spin_moment_within_a_sphere_μB": 0.63, "best_other_order_less_best_altermagnet_meV_per_magnetic_atom": -0.1}, "ground_state": {"method": "r²SCAN", "program": "dft", "energy_above_hull_meV_per_atom": 71, "magnetic_order": "antiferromagnetic"}, "notes_on_the_results": {"notes": ["In the calculated order, spins are parallel out to 2.70 Å, and opposed in all of the Co–Co pairs at 4.05 Å and in none at 5.61 Å. The real crystal's pattern can be another.", "It isn't an altermagnet, since a translation takes one spin's atoms to the other's, which makes the two spins' bands the same at every k-point. Of the orders that were searched, the best altermagnet lies within 4 meV per Co of it, which is too close to rank. That compares the best order of each sort on the structure and k-points of the search's rougher runs, and so leaves out what each gains by relaxing. The two oppose about the same shares of the near pairs of spins, so a list of orders by those shares may show them as one.", "The remaining notes are on the crystal's structure and ground state.", "DFT often gives a metal weak moments that the real one lacks, so this one's may not be real."]}}